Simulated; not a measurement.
{"series": "Core levels of the products of the adsorption of SiMe2(NMe2)2 on bare oxides", "what_changes": "the oxide", "about": "These values are gathered from the members' own records, and the series may have further members that aren't given here. A pair of members is compared in the methods that have both. The methods disagree on it if two put it in opposite orders, each by more than any stated margin, and it's otherwise too close to tell if one is within that margin. Signs are counted likewise. A percentage is null where the mean size is within the margin. Agreement between methods doesn't show that they're right.", "quantities": [{"quantity": "Si 2p3/2 binding energy from the clean face's vacuum level, in eV", "methods_and_checks": ["Plane-wave PAW DFT in VASP 6.6.1, as the difference of total energies with and without a core hole, corrected on a surface for the hole's periodic images. Each functional takes the same structure, which r²SCAN+rVV10 in our DFT code relaxed, mostly from a learned potential's proposal. Each element's binding energies are tied to one measured line, so the functionals' agreement on their size shows little, and it's their changes between members that test them. The runs have a frozen core, and on our test molecules r²SCAN's 2p shifts of Al, Si, P and S were on average 6 to 7% larger than all-electron PySCF's, by up to 0.6 eV, and some metals' were off by as large a share or more. A small shift whose initial- and final-state parts nearly cancel can be off by a larger one. A member with unlike atoms of an element gives the sort that its note names. Unless the quantity names an element, that atom can be of another element from one member to the next, as the one that binds comes first. Outside metals each face has its own zero, its vacuum level, so a change of binding energy between faces includes that of their potentials, and spectra wouldn't show it as it stands. Members can differ in their site and coverage, and their own records have the known errors."], "members": [{"member": "bare α-Al₂O₃(0001)", "note": "2p3/2 of Si in C4H12NSi, bonded to 2 C and N, and to O of the surface; its sort is unchecked against measurements", "r²SCAN": 106.68, "HSE06": 106.72, "PBEsol": 106.59}, {"member": "bare β-Ga₂O₃(010)", "note": "2p3/2 of Si in C4H12NSi, bonded to N and 2 C, and to O of the surface; its sort is unchecked against measurements", "r²SCAN": 107.68, "HSE06": 107.75, "PBEsol": 107.56}, {"member": "bare monoclinic HfO₂(-111)", "note": "2p3/2 of Si in C4H12NSi, bonded to N and 2 C, and to O of the surface; its sort is unchecked against measurements", "r²SCAN": 106.78, "HSE06": 106.83, "PBEsol": 106.7}], "agreement": {"margin": 0.1, "all methods": {"on_each_member's_sign": {"agree": 3, "disagree": 0}, "on_each_pair's_order": {"agree": 2, "disagree": 0, "too_close_to_tell": 1}}, "HSE06 against r²SCAN": {"on_each_member's_sign": {"agree": 3, "disagree": 0}, "on_each_pair's_order": {"agree": 2, "disagree": 0, "too_close_to_tell": 1}, "mean_difference": 0.0533, "mean_absolute_difference_as_percent_of_the_mean_size": 0.0, "mean_absolute_difference_in_changes_between_members_as_percent_of_their_mean_size": 3.0}, "PBEsol against r²SCAN": {"on_each_member's_sign": {"agree": 3, "disagree": 0}, "on_each_pair's_order": {"agree": 2, "disagree": 0, "too_close_to_tell": 1}, "mean_difference": -0.0967, "mean_absolute_difference_as_percent_of_the_mean_size": 0.1, "mean_absolute_difference_in_changes_between_members_as_percent_of_their_mean_size": 4.0}}}, {"quantity": "shift from free SiMe2(NMe2)2's Si bonded to 2 N and 2 C, in eV", "methods_and_checks": ["Plane-wave PAW DFT in VASP 6.6.1, as the difference of total energies with and without a core hole, corrected on a surface for the hole's periodic images. Each functional takes the same structure, which r²SCAN+rVV10 in our DFT code relaxed, mostly from a learned potential's proposal. Each element's binding energies are tied to one measured line, so the functionals' agreement on their size shows little, and it's their changes between members that test them. The runs have a frozen core, and on our test molecules r²SCAN's 2p shifts of Al, Si, P and S were on average 6 to 7% larger than all-electron PySCF's, by up to 0.6 eV, and some metals' were off by as large a share or more. A small shift whose initial- and final-state parts nearly cancel can be off by a larger one. A member with unlike atoms of an element gives the sort that its note names. Unless the quantity names an element, that atom can be of another element from one member to the next, as the one that binds comes first. Outside metals each face has its own zero, its vacuum level, so a change of binding energy between faces includes that of their potentials, and spectra wouldn't show it as it stands. Members can differ in their site and coverage, and their own records have the known errors."], "members": [{"member": "bare α-Al₂O₃(0001)", "note": "2p3/2 of Si in C4H12NSi, bonded to 2 C and N, and to O of the surface; counted from free SiMe2(NMe2)2's Si bonded to 2 N and 2 C; its sort is unchecked against measurements", "r²SCAN": 0.74, "HSE06": 0.75, "PBEsol": 0.69}, {"member": "bare β-Ga₂O₃(010)", "note": "2p3/2 of Si in C4H12NSi, bonded to N and 2 C, and to O of the surface; counted from free SiMe2(NMe2)2's Si bonded to 2 N and 2 C; its sort is unchecked against measurements", "r²SCAN": 1.75, "HSE06": 1.78, "PBEsol": 1.65}, {"member": "bare monoclinic HfO₂(-111)", "note": "2p3/2 of Si in C4H12NSi, bonded to N and 2 C, and to O of the surface; counted from free SiMe2(NMe2)2's Si bonded to 2 N and 2 C; its sort is unchecked against measurements", "r²SCAN": 0.84, "HSE06": 0.85, "PBEsol": 0.79}], "agreement": {"margin": 0.1, "all methods": {"on_each_member's_sign": {"agree": 3, "disagree": 0}, "on_each_pair's_order": {"agree": 2, "disagree": 0, "too_close_to_tell": 1}}, "HSE06 against r²SCAN": {"on_each_member's_sign": {"agree": 3, "disagree": 0}, "on_each_pair's_order": {"agree": 2, "disagree": 0, "too_close_to_tell": 1}, "mean_difference": 0.0167, "mean_absolute_difference_as_percent_of_the_mean_size": 1.5, "mean_absolute_difference_in_changes_between_members_as_percent_of_their_mean_size": 2.0}, "PBEsol against r²SCAN": {"on_each_member's_sign": {"agree": 3, "disagree": 0}, "on_each_pair's_order": {"agree": 2, "disagree": 0, "too_close_to_tell": 1}, "mean_difference": -0.0667, "mean_absolute_difference_as_percent_of_the_mean_size": 6.0, "mean_absolute_difference_in_changes_between_members_as_percent_of_their_mean_size": 5.0}}}, {"quantity": "N 1s binding energy from the clean face's vacuum level, in eV", "methods_and_checks": ["Plane-wave PAW DFT in VASP 6.6.1, as the difference of total energies with and without a core hole, corrected on a surface for the hole's periodic images. Each functional takes the same structure, which r²SCAN+rVV10 in our DFT code relaxed, mostly from a learned potential's proposal. Each element's binding energies are tied to one measured line, so the functionals' agreement on their size shows little, and it's their changes between members that test them. The runs have a frozen core, and on our test molecules r²SCAN's 2p shifts of Al, Si, P and S were on average 6 to 7% larger than all-electron PySCF's, by up to 0.6 eV, and some metals' were off by as large a share or more. A small shift whose initial- and final-state parts nearly cancel can be off by a larger one. A member with unlike atoms of an element gives the sort that its note names. Unless the quantity names an element, that atom can be of another element from one member to the next, as the one that binds comes first. Outside metals each face has its own zero, its vacuum level, so a change of binding energy between faces includes that of their potentials, and spectra wouldn't show it as it stands. Members can differ in their site and coverage, and their own records have the known errors."], "members": [{"member": "bare α-Al₂O₃(0001)", "note": "1s of N in C4H12NSi, bonded to 2 C and Si, and to Al of the surface; its sort is unchecked against measurements", "r²SCAN": 404.63, "HSE06": 404.7, "PBEsol": 404.76}, {"member": "bare β-Ga₂O₃(010)", "note": "1s of N in C2H6N, bonded to 2 C, and to 2 Ga of the surface; its sort is unchecked against measurements", "r²SCAN": 404.98, "HSE06": 405.06, "PBEsol": 405.15}, {"member": "bare monoclinic HfO₂(-111)", "note": "1s of N in C2H6N, bonded to 2 C, and to Hf of the surface; its sort is unchecked against measurements", "r²SCAN": 402.38, "HSE06": 402.39, "PBEsol": 402.57}], "agreement": {"margin": 0.1, "all methods": {"on_each_member's_sign": {"agree": 3, "disagree": 0}, "on_each_pair's_order": {"agree": 3, "disagree": 0}}, "HSE06 against r²SCAN": {"on_each_member's_sign": {"agree": 3, "disagree": 0}, "on_each_pair's_order": {"agree": 3, "disagree": 0}, "mean_difference": 0.0533, "mean_absolute_difference_as_percent_of_the_mean_size": 0.0, "mean_absolute_difference_in_changes_between_members_as_percent_of_their_mean_size": 2.7}, "PBEsol against r²SCAN": {"on_each_member's_sign": {"agree": 3, "disagree": 0}, "on_each_pair's_order": {"agree": 3, "disagree": 0}, "mean_difference": 0.163, "mean_absolute_difference_as_percent_of_the_mean_size": 0.0, "mean_absolute_difference_in_changes_between_members_as_percent_of_their_mean_size": 2.3}}}, {"quantity": "shift from free SiMe2(NMe2)2's N bonded to 2 C and Si, in eV", "methods_and_checks": ["Plane-wave PAW DFT in VASP 6.6.1, as the difference of total energies with and without a core hole, corrected on a surface for the hole's periodic images. Each functional takes the same structure, which r²SCAN+rVV10 in our DFT code relaxed, mostly from a learned potential's proposal. Each element's binding energies are tied to one measured line, so the functionals' agreement on their size shows little, and it's their changes between members that test them. The runs have a frozen core, and on our test molecules r²SCAN's 2p shifts of Al, Si, P and S were on average 6 to 7% larger than all-electron PySCF's, by up to 0.6 eV, and some metals' were off by as large a share or more. A small shift whose initial- and final-state parts nearly cancel can be off by a larger one. A member with unlike atoms of an element gives the sort that its note names. Unless the quantity names an element, that atom can be of another element from one member to the next, as the one that binds comes first. Outside metals each face has its own zero, its vacuum level, so a change of binding energy between faces includes that of their potentials, and spectra wouldn't show it as it stands. Members can differ in their site and coverage, and their own records have the known errors."], "members": [{"member": "bare α-Al₂O₃(0001)", "note": "1s of N in C4H12NSi, bonded to 2 C and Si, and to Al of the surface; counted from free SiMe2(NMe2)2's N bonded to 2 C and Si; its sort is unchecked against measurements", "r²SCAN": 0.98, "HSE06": 1.02, "PBEsol": 0.95}, {"member": "bare β-Ga₂O₃(010)", "note": "1s of N in C2H6N, bonded to 2 C, and to 2 Ga of the surface; counted from free SiMe2(NMe2)2's N bonded to 2 C and Si; its sort is unchecked against measurements", "r²SCAN": 1.33, "HSE06": 1.38, "PBEsol": 1.34}, {"member": "bare monoclinic HfO₂(-111)", "note": "1s of N in C2H6N, bonded to 2 C, and to Hf of the surface; counted from free SiMe2(NMe2)2's N bonded to 2 C and Si; its sort is unchecked against measurements", "r²SCAN": -1.27, "HSE06": -1.29, "PBEsol": -1.24}], "agreement": {"margin": 0.1, "all methods": {"on_each_member's_sign": {"agree": 3, "disagree": 0}, "on_each_pair's_order": {"agree": 3, "disagree": 0}}, "HSE06 against r²SCAN": {"on_each_member's_sign": {"agree": 3, "disagree": 0}, "on_each_pair's_order": {"agree": 3, "disagree": 0}, "mean_difference": 0.0233, "mean_absolute_difference_as_percent_of_the_mean_size": 3.1, "mean_absolute_difference_in_changes_between_members_as_percent_of_their_mean_size": 2.7}, "PBEsol against r²SCAN": {"on_each_member's_sign": {"agree": 3, "disagree": 0}, "on_each_pair's_order": {"agree": 3, "disagree": 0}, "mean_difference": 0.00333, "mean_absolute_difference_as_percent_of_the_mean_size": 2.0, "mean_absolute_difference_in_changes_between_members_as_percent_of_their_mean_size": 2.3}}}, {"quantity": "C 1s binding energy from the clean face's vacuum level, in eV", "methods_and_checks": ["Plane-wave PAW DFT in VASP 6.6.1, as the difference of total energies with and without a core hole, corrected on a surface for the hole's periodic images. Each functional takes the same structure, which r²SCAN+rVV10 in our DFT code relaxed, mostly from a learned potential's proposal. Each element's binding energies are tied to one measured line, so the functionals' agreement on their size shows little, and it's their changes between members that test them. The runs have a frozen core, and on our test molecules r²SCAN's 2p shifts of Al, Si, P and S were on average 6 to 7% larger than all-electron PySCF's, by up to 0.6 eV, and some metals' were off by as large a share or more. A small shift whose initial- and final-state parts nearly cancel can be off by a larger one. A member with unlike atoms of an element gives the sort that its note names. Unless the quantity names an element, that atom can be of another element from one member to the next, as the one that binds comes first. Outside metals each face has its own zero, its vacuum level, so a change of binding energy between faces includes that of their potentials, and spectra wouldn't show it as it stands. Members can differ in their site and coverage, and their own records have the known errors."], "members": [{"member": "bare α-Al₂O₃(0001)", "note": "1s of C in C4H12NSi, bonded to 3 H and N; its sort is unchecked against measurements", "r²SCAN": 290.91, "HSE06": 290.94, "PBEsol": 290.87}, {"member": "bare β-Ga₂O₃(010)", "note": "1s of C in C2H6N, bonded to 3 H and N; its sort is unchecked against measurements", "r²SCAN": 291.25, "HSE06": 291.28, "PBEsol": 291.22}, {"member": "bare monoclinic HfO₂(-111)", "note": "1s of C in C2H6N, bonded to 3 H and N; the mean of 1 at 290.22 and 1 at 290.43 in r²SCAN; its sort is unchecked against measurements", "r²SCAN": 290.33, "HSE06": 290.33, "PBEsol": 290.31}], "agreement": {"margin": 0.1, "all methods": {"on_each_member's_sign": {"agree": 3, "disagree": 0}, "on_each_pair's_order": {"agree": 3, "disagree": 0}}, "HSE06 against r²SCAN": {"on_each_member's_sign": {"agree": 3, "disagree": 0}, "on_each_pair's_order": {"agree": 3, "disagree": 0}, "mean_difference": 0.02, "mean_absolute_difference_as_percent_of_the_mean_size": 0.0, "mean_absolute_difference_in_changes_between_members_as_percent_of_their_mean_size": 3.3}, "PBEsol against r²SCAN": {"on_each_member's_sign": {"agree": 3, "disagree": 0}, "on_each_pair's_order": {"agree": 3, "disagree": 0}, "mean_difference": -0.03, "mean_absolute_difference_as_percent_of_the_mean_size": 0.0, "mean_absolute_difference_in_changes_between_members_as_percent_of_their_mean_size": 2.2}}}, {"quantity": "shift from free SiMe2(NMe2)2's C bonded to 3 H and N, in eV", "methods_and_checks": ["Plane-wave PAW DFT in VASP 6.6.1, as the difference of total energies with and without a core hole, corrected on a surface for the hole's periodic images. Each functional takes the same structure, which r²SCAN+rVV10 in our DFT code relaxed, mostly from a learned potential's proposal. Each element's binding energies are tied to one measured line, so the functionals' agreement on their size shows little, and it's their changes between members that test them. The runs have a frozen core, and on our test molecules r²SCAN's 2p shifts of Al, Si, P and S were on average 6 to 7% larger than all-electron PySCF's, by up to 0.6 eV, and some metals' were off by as large a share or more. A small shift whose initial- and final-state parts nearly cancel can be off by a larger one. A member with unlike atoms of an element gives the sort that its note names. Unless the quantity names an element, that atom can be of another element from one member to the next, as the one that binds comes first. Outside metals each face has its own zero, its vacuum level, so a change of binding energy between faces includes that of their potentials, and spectra wouldn't show it as it stands. Members can differ in their site and coverage, and their own records have the known errors."], "members": [{"member": "bare α-Al₂O₃(0001)", "note": "1s of C in C4H12NSi, bonded to 3 H and N; counted from free SiMe2(NMe2)2's C bonded to 3 H and N; its sort is unchecked against measurements", "r²SCAN": -0.13, "HSE06": -0.11, "PBEsol": -0.14}, {"member": "bare β-Ga₂O₃(010)", "note": "1s of C in C2H6N, bonded to 3 H and N; counted from free SiMe2(NMe2)2's C bonded to 3 H and N; its sort is unchecked against measurements", "r²SCAN": 0.21, "HSE06": 0.24, "PBEsol": 0.21}, {"member": "bare monoclinic HfO₂(-111)", "note": "1s of C in C2H6N, bonded to 3 H and N; the mean of 1 at -0.81 and 1 at -0.61 in r²SCAN; counted from free SiMe2(NMe2)2's C bonded to 3 H and N; its sort is unchecked against measurements", "r²SCAN": -0.71, "HSE06": -0.72, "PBEsol": -0.71}], "agreement": {"margin": 0.1, "all methods": {"on_each_member's_sign": {"agree": 3, "disagree": 0}, "on_each_pair's_order": {"agree": 3, "disagree": 0}}, "HSE06 against r²SCAN": {"on_each_member's_sign": {"agree": 3, "disagree": 0}, "on_each_pair's_order": {"agree": 3, "disagree": 0}, "mean_difference": 0.0133, "mean_absolute_difference_as_percent_of_the_mean_size": 5.7, "mean_absolute_difference_in_changes_between_members_as_percent_of_their_mean_size": 4.3}, "PBEsol against r²SCAN": {"on_each_member's_sign": {"agree": 3, "disagree": 0}, "on_each_pair's_order": {"agree": 3, "disagree": 0}, "mean_difference": -0.00333, "mean_absolute_difference_as_percent_of_the_mean_size": 1.0, "mean_absolute_difference_in_changes_between_members_as_percent_of_their_mean_size": 1.1}}}, {"quantity": "shift from free SiMe2(NMe2)2's C bonded to 3 H and Si, in eV", "methods_and_checks": ["Plane-wave PAW DFT in VASP 6.6.1, as the difference of total energies with and without a core hole, corrected on a surface for the hole's periodic images. Each functional takes the same structure, which r²SCAN+rVV10 in our DFT code relaxed, mostly from a learned potential's proposal. Each element's binding energies are tied to one measured line, so the functionals' agreement on their size shows little, and it's their changes between members that test them. The runs have a frozen core, and on our test molecules r²SCAN's 2p shifts of Al, Si, P and S were on average 6 to 7% larger than all-electron PySCF's, by up to 0.6 eV, and some metals' were off by as large a share or more. A small shift whose initial- and final-state parts nearly cancel can be off by a larger one. A member with unlike atoms of an element gives the sort that its note names. Unless the quantity names an element, that atom can be of another element from one member to the next, as the one that binds comes first. Outside metals each face has its own zero, its vacuum level, so a change of binding energy between faces includes that of their potentials, and spectra wouldn't show it as it stands. Members can differ in their site and coverage, and their own records have the known errors."], "members": [{"member": "bare α-Al₂O₃(0001)", "note": "1s of C in C4H12NSi, bonded to 3 H and Si; counted from free SiMe2(NMe2)2's C bonded to 3 H and Si; its sort is unchecked against measurements", "r²SCAN": -0.54, "HSE06": -0.53, "PBEsol": -0.55}, {"member": "bare β-Ga₂O₃(010)", "note": "1s of C in C4H12NSi, bonded to 3 H and Si; counted from free SiMe2(NMe2)2's C bonded to 3 H and Si; its sort is unchecked against measurements", "r²SCAN": 0.87, "HSE06": 0.9, "PBEsol": 0.82}, {"member": "bare monoclinic HfO₂(-111)", "note": "1s of C in C4H12NSi, bonded to 3 H and Si; counted from free SiMe2(NMe2)2's C bonded to 3 H and Si; its sort is unchecked against measurements", "r²SCAN": 0.32, "HSE06": 0.34, "PBEsol": 0.29}], "agreement": {"margin": 0.1, "all methods": {"on_each_member's_sign": {"agree": 3, "disagree": 0}, "on_each_pair's_order": {"agree": 3, "disagree": 0}}, "HSE06 against r²SCAN": {"on_each_member's_sign": {"agree": 3, "disagree": 0}, "on_each_pair's_order": {"agree": 3, "disagree": 0}, "mean_difference": 0.02, "mean_absolute_difference_as_percent_of_the_mean_size": 3.5, "mean_absolute_difference_in_changes_between_members_as_percent_of_their_mean_size": 1.4}, "PBEsol against r²SCAN": {"on_each_member's_sign": {"agree": 3, "disagree": 0}, "on_each_pair's_order": {"agree": 3, "disagree": 0}, "mean_difference": -0.03, "mean_absolute_difference_as_percent_of_the_mean_size": 5.2, "mean_absolute_difference_in_changes_between_members_as_percent_of_their_mean_size": 2.8}}}, {"quantity": "shift from the substrate's own line, of a surface atom that the species has changed, in eV", "methods_and_checks": ["Plane-wave PAW DFT in VASP 6.6.1, as the difference of total energies with and without a core hole, corrected on a surface for the hole's periodic images. Each functional takes the same structure, which r²SCAN+rVV10 in our DFT code relaxed, mostly from a learned potential's proposal. Each element's binding energies are tied to one measured line, so the functionals' agreement on their size shows little, and it's their changes between members that test them. The runs have a frozen core, and on our test molecules r²SCAN's 2p shifts of Al, Si, P and S were on average 6 to 7% larger than all-electron PySCF's, by up to 0.6 eV, and some metals' were off by as large a share or more. A small shift whose initial- and final-state parts nearly cancel can be off by a larger one. A member with unlike atoms of an element gives the sort that its note names. Unless the quantity names an element, that atom can be of another element from one member to the next, as the one that binds comes first. Outside metals each face has its own zero, its vacuum level, so a change of binding energy between faces includes that of their potentials, and spectra wouldn't show it as it stands. Members can differ in their site and coverage, and their own records have the known errors."], "members": [{"member": "bare α-Al₂O₃(0001)", "note": "1s of surface O bonded to 2 Al, and to Si of the species; its sort is unchecked against measurements", "r²SCAN": 1.18, "HSE06": 1.2, "PBEsol": 1.1}, {"member": "bare β-Ga₂O₃(010)", "note": "2p3/2 of surface Ga bonded to 3 O, and to N of the species; the mean of 1 at -0.19 and 1 at 0.66 in r²SCAN; its sort is unchecked against measurements", "r²SCAN": 0.24, "HSE06": 0.23, "PBEsol": 0.27}, {"member": "bare monoclinic HfO₂(-111)", "note": "4f7/2 of surface Hf bonded to 6 O, and to N of the species; the mean of 1 at -0.54 and 1 at 0.27 in r²SCAN; its sort is unchecked against measurements", "r²SCAN": -0.13, "HSE06": -0.12, "PBEsol": -0.14}], "agreement": {"margin": 0.1, "all methods": {"on_each_member's_sign": {"agree": 3, "disagree": 0}, "on_each_pair's_order": {"agree": 3, "disagree": 0}}, "HSE06 against r²SCAN": {"on_each_member's_sign": {"agree": 3, "disagree": 0}, "on_each_pair's_order": {"agree": 3, "disagree": 0}, "mean_difference": 0.00667, "mean_absolute_difference_as_percent_of_the_mean_size": 2.6, "mean_absolute_difference_in_changes_between_members_as_percent_of_their_mean_size": 2.3}, "PBEsol against r²SCAN": {"on_each_member's_sign": {"agree": 3, "disagree": 0}, "on_each_pair's_order": {"agree": 3, "disagree": 0}, "mean_difference": -0.02, "mean_absolute_difference_as_percent_of_the_mean_size": 7.7, "mean_absolute_difference_in_changes_between_members_as_percent_of_their_mean_size": 8.4}}}]}